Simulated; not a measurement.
{"formula": "ZrO2", "space_group": "Fm-3m", "property": "the electronic and static permittivities, Born charges and optical vibrations at Γ", "method": {"name": "the dielectric response, starting from the crystal as relaxed in PBEsol", "program": "our DFT code", "run_in": "PBEsol", "as_run": ["Our DFT code calculated the response to a field and the vibrations at Γ by perturbation theory in PBEsol, for the relaxed crystal."], "by_quantity": ["birefringence: PBEsol, of the electrons alone, at long wavelengths; in size", "refractive index: PBEsol, of the electrons alone, at long wavelengths"], "in_general": "Perturbation theory gives the electronic permittivity and, except in most magnets, the Born charges. Where it can't take the ground state's functional, another stands in. Harmonic vibrations give the ions' part. Against measurements, r²SCAN's electronic permittivity was typically 5% off (HSE06's 2%), at worst 31% high or 66% low, and the top frequency 3%. Across 120 crystals, r²SCAN's static permittivity was typically 4% off below 20, and 21% above. Our DFT code gives the electrons' response and force constants. A repeat uses VASP. Our own scripts take slopes where runs give only forces or Berry phases, impose symmetry and sum rules, find the modes, and apply Gonze and Lee's formulas.", "caveats": ["Pure ZrO₂ is cubic only when very hot. Cubic crystals measured at room temperature usually hold Y or Ca, with O vacancies. This is the pure oxide."]}, "notes": ["Our DFT code calculated the response to a field and the vibrations at Γ by perturbation theory in PBEsol, for the relaxed crystal."], "values": {"electronic_permittivity": 5.85, "static_permittivity": 41.0, "refractive_index": 2.418, "birefringence": 0, "lowest_optical_vibration_at_Γ_in_cm⁻¹": 245, "highest_vibration_at_Γ_without_the_longitudinal_shift_in_cm⁻¹": 566, "highest_vibration_at_Γ_with_the_longitudinal_shift_in_cm⁻¹": 649}, "structure": {"cell": {"a": 5.064}, "sites": [["Zr", "4a", 0, 0, 0], ["O", "8c", 0.25, 0.25, 0.25]], "relaxed_in": "PBEsol", "starting_structure": "a measured one from the Crystallography Open Database"}, "notes_on_the_results": {"notes": ["Electronic permittivity ε∞, with the ions held: 5.85. Well below the gap and above the vibrations, the mean gives a refractive index of 2.418.", "Born charges in e, as means over directions: Zr +5.75, O −2.87.", "Static permittivity, with the ions free and the cell held: 41.0. The ions' part comes from the vibration at 245 cm⁻¹, whose kinetic energy is 74% O and 26% Zr.", "Optical vibrations at Γ, without the longitudinal shift, in cm⁻¹: 245* (×3), 566 (×3). Those marked * are infrared-active. The lowest one's kinetic energy is 74% O and 26% Zr, and the highest one's 100% O. With the field that a long polar wave brings, the highest frequency in any direction is 649 cm⁻¹, and that vibration's kinetic energy is 74% O and 26% Zr."]}, "run_times": {"this_calculation": ["Our DFT code, PBEsol DFPT Γ-point phonons, permittivity and Born charges with their ground state (3 atoms, 7×7×7 k-mesh, 8×8×8 k-mesh for the field's response in a reduced basis): 26 s on 4 vCPUs (Intel Xeon)."]}}